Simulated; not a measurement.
{"material": "amorphous SiO₂/largely crystalline HfO₂ with an oxide layer of 50% Pr and 50% W", "family": "dipole layers between amorphous silica and largely crystalline hafnia", "design": {"dopant": "Pr", "codopant": "W", "share": 50}, "added_cations_1e14_per_cm2": {"Pr": 3.63, "W": 3.63}, "method": "Learned potentials made this structure. NEP89 quenched the two films, and PET-MAD relaxed them, and then, with every mass set to 25 u, melted the middle of the stack at 5000 K, held it at 3200 K for 4.5 ps, cooled it to 1400 K in 9 ps and then to 100 K, and relaxed it. r²SCAN in our DFT code at 500 eV (PAW, Γ point, dipole correction) then relaxed it for up to 12 steps, towards 0.12 eV/Å. Atoms tagged 0 stayed where the potentials put them, and those tagged 2 moved as one body. The undoped stacks' and crystalline oxides' values were calculated beforehand in our DFT code, with the same PAW files. A threshold shift is the vacuum step of a blank, which is the same stack with a layer of HfO₂, less this stack's. The learned potential is poor for open 4f shells, so it melted La in place of Pr, and only the DFT relaxation tells the two apart. There Pr is trivalent, with its 4f electrons held in the core, so their levels are left out of the gap.", "check_against_measurements": "This method missed its check: for six elements, differences between mean shifts were 0.32 V off, where 0.25 was allowed and predicting no change gives 0.44. That supports a large change's direction, and not its size. The other quantities are unchecked. No measured shift was compared for Pr. No measured shift was compared for W.", "limits": "There is no silicon channel, gate metal or fixed charge, and the layer was put at the interface by hand. The potentials have no explicit long-range electrostatics. PET-MAD's energies favour large dipoles more than r²SCAN's do, so it probably exaggerates differences between layers. The slab's free faces can set its gap. The melt's height is fixed by an assumed volume for each oxide, which the added thickness mostly repeats.", "note": "This is one small glass. Its step scatters from glass to glass by 0.6 to 1.2 V, depending on the layer, so only the mean of many is a prediction. A state's shares are as our DFT code divides it among the atoms, and another division would give other shares.", "caution": "Some of these results are doubtful; see the notes after them.", "zero_of_the_shifts": "The blank only adds HfO₂ to HfO₂, which should shift nothing, yet its vacuum step lies 0.26 ± 0.05 V from that of the stack with no layer, for an unknown cause. So the zero of these shifts is unsure by about that much, and those from the blank were mostly more negative than the measured ones.", "threshold_shift_of_all_cells_V": {"mean": -0.408, "standard_error": 0.081, "cells": 127, "mean_from_the_stack_with_no_layer": -0.145}, "r2SCAN": {"vacuum_step_hafnia_less_silica_eV": 0.168, "slab_gap_eV": 2.099, "highest_filled_state_shares": {"O": 0.96, "Si": 0.0, "Hf": 0.04, "W": 0.0, "Pr": 0.0}, "lowest_empty_state_shares": {"O": 0.39, "Si": 0.01, "Hf": 0.02, "W": 0.57, "Pr": 0.01}, "threshold_shift_V": -1.718, "largest_force_left_eV_per_angstrom": 0.113, "dopants": {"Pr": {"effective_coordination_number": 5.75, "oxygen_bond_angstrom": 2.418, "share_of_its_oxygens_on_Si": 0.33, "share_of_its_oxygens_on_Hf": 0.62}, "W": {"effective_coordination_number": 4.65, "oxygen_bond_angstrom": 1.841, "share_of_its_oxygens_on_Si": 0.32, "share_of_its_oxygens_on_Hf": 0.37}}, "Si_O_Si_bridges": 43, "oxygens_on_one_Si": 10, "O_O_bonds": 0}, "structure_from_the_learned_potentials": {"cell_angstrom": [10.5, 10.5, 30.0], "elements": "O O Si O O O O O O O Si O O O Si Si O O Si Si O O Si Si O O Si O Si Si O Si Si Si Si Si O Si Si O Si O Si O O O O O Si O O O O O O Si O O O O O O O Si O O Si O O O O O Hf O O Hf O O O O O Hf Hf Hf O Hf O O O O Hf O O O Hf O O Hf Hf O O O O O O O Hf O O O Hf Hf Hf O O O O O O O O Hf O O O Hf Hf Hf O Hf O Hf O O Hf O O O O Hf Hf Hf O O W O O O Pr O O O Pr O O W O O O O O O O Pr O Pr W O O W", "tags": "01011101001011010000100101111100011100000000010100001111011111011111100021121221221111222221221111221121121221112112212122112112122221121122122111111111111111111111111111", "positions_angstrom": [[8.918, 8.432, 8.283], [3.463, 0.436, 11.973], [9.775, 1.052, 7.049], [8.169, 10.152, 10.101], [0.126, 8.722, 10.203], [5.891, 0.263, 11.086], [4.837, 8.443, 7.881], [3.096, 5.355, 15.39], [6.283, 1.078, 8.497], [0.777, 1.049, 6.462], [8.112, 6.474, 11.842], [5.702, 6.305, 5.453], [0.859, 0.541, 11.025], [5.016, 6.789, 9.895], [7.134, 6.383, 6.325], [1.986, 0.988, 12.145], [3.78, 4.45, 5.198], [2.109, 9.531, 5.337], [1.842, 8.138, 6.179], [5.511, 2.351, 7.851], [8.975, 7.105, 13.024], [2.535, 3.349, 7.152], [4.111, 5.93, 5.848], [7.79, 3.921, 10.252], [6.579, 3.515, 7.628], [1.81, 8.503, 12.209], [0.451, 1.552, 9.8], [3.903, 5.451, 11.647], [1.728, 8.458, 10.572], [9.02, 8.742, 9.837], [4.159, 5.885, 7.472], [8.142, 3.76, 7.351], [2.794, 3.078, 8.721], [1.749, 4.423, 15.629], [2.455, 5.452, 10.783], [0.73, 3.469, 11.881], [8.94, 2.442, 6.75], [2.239, 0.499, 6.035], [9.228, 8.556, 6.692], [8.087, 7.658, 5.923], [5.133, 6.892, 8.316], [8.111, 5.044, 6.326], [3.501, 2.99, 5.887], [4.367, 2.756, 8.92], [4.866, 2.257, 6.377], [2.108, 2.602, 12.005], [2.849, 6.98, 5.53], [6.217, 4.465, 10.313], [3.508, 9.333, 8.21], [3.264, 0.193, 7.316], [6.653, 6.576, 7.867], [2.259, 8.384, 7.748], [8.254, 7.541, 10.602], [2.098, 6.896, 10.209], [1.271, 5.008, 11.841], [4.954, 0.001, 12.372], [0.204, 7.961, 6.235], [2.47, 4.388, 9.596], [7.603, 2.285, 10.482], [6.45, 6.352, 12.105], [4.788, 9.039, 13.196], [9.221, 0.644, 14.338], [8.663, 4.085, 8.862], [7.012, 0.818, 10.012], [2.948, 9.355, 9.801], [10.469, 2.939, 10.529], [5.442, 5.703, 11.015], [1.873, 1.845, 9.119], [10.319, 3.001, 13.129], [9.102, 10.183, 6.44], [2.8, 1.732, 5.104], [9.939, 0.973, 8.669], [10.33, 8.068, 24.469], [3.05, 8.127, 20.413], [6.424, 9.953, 16.042], [6.83, 2.82, 24.471], [1.646, 5.463, 21.164], [1.583, 4.114, 24.843], [3.33, 1.345, 23.082], [8.636, 0.094, 21.271], [10.328, 9.32, 22.885], [3.33, 2.819, 24.469], [3.435, 10.006, 20.167], [10.351, 1.072, 20.721], [2.908, 6.663, 18.154], [8.55, 3.008, 18.59], [8.58, 1.675, 24.896], [3.33, 6.596, 23.084], [6.831, 6.595, 23.083], [8.578, 9.364, 24.843], [8.58, 5.483, 23.37], [9.044, 2.751, 20.747], [10.331, 6.598, 23.08], [1.579, 1.673, 24.894], [2.335, 8.212, 17.105], [5.361, 5.869, 18.516], [7.864, 1.646, 17.151], [10.326, 4.481, 20.738], [3.33, 8.069, 24.47], [5.08, 1.673, 24.895], [1.582, 0.152, 21.149], [8.901, 6.634, 16.042], [10.33, 1.346, 23.083], [6.994, 3.9, 19.534], [1.28, 0.609, 13.556], [5.081, 6.923, 24.895], [6.754, 9.793, 20.559], [6.829, 9.319, 22.887], [10.329, 4.07, 22.889], [3.335, 4.297, 19.416], [6.894, 2.713, 21.16], [9.233, 0.286, 17.064], [6.831, 8.068, 24.47], [10.038, 4.263, 18.814], [0.405, 7.69, 17.889], [5.076, 4.114, 24.844], [8.577, 4.115, 24.845], [5.068, 5.711, 21.206], [6.83, 1.346, 23.083], [8.567, 5.428, 21.206], [8.582, 6.923, 24.896], [5.08, 0.233, 23.37], [2.478, 9.831, 18.158], [1.096, 2.756, 20.836], [3.33, 4.069, 22.885], [3.142, 3.005, 20.877], [6.757, 6.009, 19.98], [1.579, 0.233, 23.368], [8.011, 4.681, 14.228], [5.08, 5.483, 23.371], [5.079, 9.363, 24.844], [8.579, 0.234, 23.37], [6.83, 4.068, 22.887], [8.306, 6.648, 18.588], [3.344, 6.265, 20.268], [1.578, 9.364, 24.841], [0.377, 5.167, 15.146], [7.038, 1.304, 19.713], [3.33, 9.318, 22.886], [10.33, 2.819, 24.471], [3.916, 4.885, 17.516], [1.579, 5.484, 23.371], [1.579, 6.923, 24.895], [5.06, 10.492, 21.362], [8.993, 4.816, 15.606], [5.016, 2.696, 21.348], [5.237, 9.818, 19.04], [6.834, 7.891, 20.402], [3.166, 7.216, 13.775], [5.467, 0.739, 13.736], [1.76, 2.889, 15.036], [4.101, 8.353, 15.679], [5.61, 1.233, 17.871], [4.344, 3.016, 17.15], [1.535, 8.082, 15.198], [4.974, 9.934, 15.096], [3.366, 1.533, 19.501], [1.864, 4.186, 17.225], [3.913, 0.513, 15.983], [8.596, 9.341, 18.394], [9.255, 9.036, 16.027], [7.987, 4.306, 17.002], [10.096, 1.272, 18.681], [10.259, 8.797, 13.856], [0.542, 0.734, 16.142], [2.164, 1.854, 17.495], [0.061, 1.791, 14.589], [9.71, 2.97, 15.71], [8.519, 4.937, 11.32], [9.18, 7.768, 17.538]]}, "structure_after_r2SCAN": {"cell_angstrom": [10.5, 10.5, 30.0], "elements": "O O Si O O O O O O O Si O O O Si Si O O Si Si O O Si Si O O Si O Si Si O Si Si Si Si Si O Si Si O Si O Si O O O O O Si O O O O O O Si O O O O O O O Si O O Si O O O O O Hf O O Hf O O O O O Hf Hf Hf O Hf O O O O Hf O O O Hf O O Hf Hf O O O O O O O Hf O O O Hf Hf Hf O O O O O O O O Hf O O O Hf Hf Hf O Hf O Hf O O Hf O O O O Hf Hf Hf O O W O O O Pr O O O Pr O O W O O O O O O O Pr O Pr W O O W", "tags": "01011101001011010000100101111100011100000000010100001111011111011111100021121221221111222221221111221121121221112112212122112112122221121122122111111111111111111111111111", "positions_angstrom": [[8.918, 8.432, 8.283], [3.47, 0.491, 11.841], [9.775, 1.052, 7.049], [8.186, 10.163, 10.078], [0.141, 8.742, 10.184], [5.918, 0.273, 11.059], [4.837, 8.443, 7.881], [3.181, 5.482, 15.283], [6.283, 1.078, 8.497], [0.777, 1.049, 6.462], [8.15, 6.506, 11.843], [5.702, 6.305, 5.453], [0.846, 0.584, 11.033], [5.038, 6.794, 9.893], [7.134, 6.383, 6.325], [2.012, 1.056, 12.109], [3.78, 4.45, 5.198], [2.109, 9.531, 5.337], [1.842, 8.138, 6.179], [5.511, 2.351, 7.851], [9.039, 7.188, 12.971], [2.535, 3.349, 7.152], [4.111, 5.93, 5.848], [7.804, 3.939, 10.265], [6.579, 3.515, 7.628], [1.814, 8.514, 12.193], [0.448, 1.574, 9.794], [3.923, 5.487, 11.647], [1.736, 8.47, 10.565], [9.031, 8.748, 9.835], [4.159, 5.885, 7.472], [8.142, 3.76, 7.351], [2.794, 3.078, 8.721], [1.845, 4.556, 15.571], [2.49, 5.484, 10.757], [0.76, 3.528, 11.818], [8.94, 2.442, 6.75], [2.239, 0.499, 6.035], [9.228, 8.556, 6.692], [8.087, 7.658, 5.923], [5.133, 6.892, 8.316], [8.111, 5.044, 6.326], [3.501, 2.99, 5.887], [4.367, 2.756, 8.92], [4.866, 2.257, 6.377], [2.143, 2.664, 11.914], [2.849, 6.98, 5.53], [6.229, 4.475, 10.333], [3.508, 9.333, 8.21], [3.264, 0.193, 7.316], [6.653, 6.576, 7.867], [2.259, 8.384, 7.748], [8.259, 7.542, 10.57], [2.137, 6.926, 10.171], [1.286, 5.065, 11.784], [4.94, 0.078, 12.317], [0.204, 7.961, 6.235], [2.505, 4.417, 9.566], [7.621, 2.298, 10.47], [6.484, 6.39, 12.104], [4.794, 9.151, 13.175], [9.331, 0.758, 14.201], [8.663, 4.085, 8.862], [7.034, 0.833, 10.0], [2.947, 9.371, 9.787], [10.482, 2.984, 10.477], [5.469, 5.727, 11.034], [1.871, 1.846, 9.1], [10.374, 3.086, 13.074], [9.102, 10.183, 6.44], [2.8, 1.732, 5.104], [9.939, 0.973, 8.669], [10.433, 8.364, 24.376], [3.064, 8.374, 20.267], [6.432, 10.188, 15.98], [6.933, 3.116, 24.378], [1.705, 5.765, 21.072], [1.686, 4.41, 24.75], [3.433, 1.641, 22.988], [8.737, 0.38, 21.182], [10.432, 9.616, 22.792], [3.433, 3.115, 24.376], [3.547, 10.24, 20.114], [10.463, 1.356, 20.668], [2.971, 6.847, 18.077], [8.615, 3.237, 18.538], [8.683, 1.97, 24.802], [3.433, 6.892, 22.99], [6.934, 6.891, 22.99], [8.682, 9.659, 24.75], [8.684, 5.779, 23.277], [9.139, 3.014, 20.68], [10.434, 6.894, 22.986], [1.682, 1.968, 24.8], [2.364, 8.409, 17.099], [5.444, 6.118, 18.448], [7.942, 1.839, 17.092], [10.418, 4.751, 20.646], [3.433, 8.365, 24.377], [5.183, 1.969, 24.802], [1.717, 0.464, 21.066], [9.023, 6.824, 15.932], [10.433, 1.642, 22.99], [7.098, 4.178, 19.472], [1.387, 0.692, 13.549], [5.184, 7.219, 24.802], [6.88, 10.058, 20.484], [6.932, 9.614, 22.794], [10.432, 4.366, 22.796], [3.442, 4.533, 19.387], [6.99, 2.997, 21.103], [9.297, 0.482, 17.085], [6.934, 8.364, 24.377], [10.107, 4.486, 18.726], [0.451, 7.896, 17.867], [5.179, 4.41, 24.751], [8.68, 4.411, 24.752], [5.161, 6.02, 21.13], [6.933, 1.642, 22.99], [8.662, 5.702, 21.112], [8.686, 7.218, 24.802], [5.183, 0.529, 23.277], [2.537, 10.061, 18.087], [1.197, 3.035, 20.75], [3.433, 4.365, 22.792], [3.251, 3.2, 20.81], [6.834, 6.278, 19.924], [1.682, 0.529, 23.275], [8.079, 4.841, 14.164], [5.183, 5.779, 23.278], [5.182, 9.659, 24.75], [8.682, 0.53, 23.277], [6.933, 4.364, 22.794], [8.336, 6.832, 18.457], [3.408, 6.515, 20.206], [1.681, 9.66, 24.748], [0.473, 5.292, 15.077], [7.131, 1.584, 19.622], [3.433, 9.614, 22.793], [10.433, 3.115, 24.378], [4.016, 5.074, 17.489], [1.682, 5.78, 23.278], [1.682, 7.219, 24.802], [5.168, 10.746, 21.272], [9.081, 4.989, 15.526], [5.12, 2.931, 21.32], [5.328, 10.023, 18.971], [7.018, 8.166, 20.276], [3.206, 7.364, 13.797], [5.408, 0.899, 13.647], [1.839, 3.012, 14.987], [4.126, 8.567, 15.654], [5.706, 1.419, 17.787], [4.429, 3.209, 17.111], [1.569, 8.226, 15.177], [4.967, 10.142, 15.056], [3.512, 1.758, 19.402], [1.956, 4.356, 17.169], [3.935, 0.744, 15.947], [8.657, 9.526, 18.36], [9.273, 9.252, 15.979], [8.063, 4.494, 16.909], [10.193, 1.503, 18.627], [10.297, 8.904, 13.858], [0.601, 0.877, 16.107], [2.275, 2.018, 17.418], [0.141, 1.911, 14.565], [9.763, 3.107, 15.634], [8.544, 4.964, 11.312], [9.231, 7.964, 17.457]]}, "notes_on_the_results": {"known_limit": "Where our DFT code holds a lanthanide's 4f shell in the core, it uses pslibrary's PAW files with an added f projector. That projector was set by agreement with VASP, so a repeat in VASP isn't wholly independent. "}, "run_times": ["melt and quench of 2 cells with the learned potential PET-MAD, 64 runs (170 atoms): 2,576 to 5,684 s each on 4 vCPUs (AMD EPYC, Intel Xeon).", "r²SCAN relaxation in our DFT code, 128 runs (170 atoms): 158 to 1,750 s each on 16 vCPUs (AMD EPYC, Intel Xeon).", "HSE06 single point in our DFT code, 4 runs (170 atoms): 580 to 999 s each on 16 vCPUs (AMD EPYC, Intel Xeon)."]}